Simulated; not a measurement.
{"formula": "C26H22N2O10S2", "space_group": "P-1", "property": "effective masses", "method": {"name": "r²SCAN+rVV10 without spin–orbit coupling or phonons, as the bare bands' conductivity masses, averaged over each edge's carriers at 300 K", "program": "The DFT code and BoltzTraP2 26.3.1"}, "notes": ["A carrier's mass is the harmonic mean over directions.", "The distance to the next band is the least at one k-point, among the states within 0.1 eV of the edge.", "A density-of-states mass gives the effective density of states at 300 K, and can lie under the conductivity mass where a band isn't parabolic.", "Values are capped at 50 mₑ. A heavier mass is only rough, and the interpolation's noise can make it far too light.", "Coordinates of k are in the reciprocal axes of the conventional cell.", "The remaining notes are on the crystal's structure and ground state.", "In a crystal of molecules, the gap in r²SCAN+rVV10 was typically 35 to 45% narrower than by G₀W₀ in our tests."], "values": {"electron_mass_mₑ": 28, "electron_masses_by_direction_mₑ": {"at 6° from a": 13, "at 7° from the normal to the ac plane": 49, "at 2° from the normal to the ab plane": "over 50"}, "electron_density_of_states_mass_mₑ": 12, "effective_density_of_conduction_states_at_300_K_per_cm3": 1e+21, "conduction_bottom_at": "zone-boundary point k = (0, 0, 0.5)", "distance_to_the_next_conduction_band_eV": 1.12, "hole_mass_mₑ": 6.9, "hole_masses_by_direction_mₑ": {"at 10° from a": 4.1, "at 17° from the normal to the ab plane": 5.9, "at 17° from the normal to the ac plane": "over 50"}, "hole_density_of_states_mass_mₑ": 5.9, "effective_density_of_valence_states_at_300_K_per_cm3": 3.6e+20, "valence_top_at": "zone-boundary point k = (0.5, 0, 0.5)", "distance_to_the_next_valence_band_eV": 0.15}, "structure": {"cell": {"a": 7.289, "b": 7.767, "c": 11.084, "alpha": 86.52, "beta": 88.38, "gamma": 70.46}, "sites": [["C", "2i", 0.0023, 0.0823, 0.4788], ["C", "2i", 0.0514, 0.2943, 0.3182], ["C", "2i", 0.0848, 0.1136, 0.3626], ["C", "2i", 0.1199, 0.3282, 0.2054], ["C", "2i", 0.1939, 0.971, 0.2911], ["C", "2i", 0.2579, 0.0124, 0.1792], ["C", "2i", 0.2541, 0.8268, 0.8872], ["C", "2i", 0.281, 0.9501, 0.7976], ["C", "2i", 0.3364, 0.6399, 0.8727], ["C", "2i", 0.3848, 0.8883, 0.6928], ["C", "2i", 0.4115, 0.3686, 0.4295], ["C", "2i", 0.4447, 0.5763, 0.7696], ["C", "2i", 0.468, 0.7004, 0.6791], ["H", "2i", 0.0308, 0.5914, 0.6296], ["H", "2i", 0.0612, 0.7971, 0.4697], ["H", "2i", 0.0979, 0.4648, 0.1662], ["H", "2i", 0.1657, 0.8748, 0.9664], ["H", "2i", 0.2274, 0.8288, 0.3216], ["H", "2i", 0.2657, 0.2116, 0.0516], ["H", "2i", 0.3136, 0.5433, 0.9411], ["H", "2i", 0.344, 0.9101, 0.1198], ["H", "2i", 0.339, 0.2833, 0.5846], ["H", "2i", 0.4032, 0.9834, 0.6222], ["H", "2i", 0.4911, 0.5692, 0.242], ["O", "2i", 0, 0.2273, 0.8795], ["O", "2i", 0.1871, 0.284, 0.7045], ["O", "2i", 0.3043, 0.526, 0.437], ["O", "2i", 0.3328, 0.2175, 0.9047], ["O", "2i", 0.4295, 0.2382, 0.5162], ["N", "2i", 0.2191, 0.1876, 0.1388], ["S", "2i", 0.1909, 0.1883, 0.8226]], "relaxed_in": "r²SCAN+rVV10", "starting_structure": "a measured one from the Crystallography Open Database"}, "ground_state": {"method": "r²SCAN+rVV10", "program": "dft", "energy_above_hull_meV_per_atom": 207, "magnetic_order": "none"}, "notes_on_the_results": {"notes": ["Electrons, whose edge lies at the zone-boundary point k = (0, 0, 0.5): 12.6 mₑ at 6° from a, 49.3 at 7° from the normal to the ac plane and 150 at 2° from the normal to the ab plane, with a harmonic mean of 28.1. Their density-of-states mass, with all bands and valleys, is 11.8 mₑ. At the edge's own wavevector, the next band lies 1.18 eV higher. Among the states within 0.1 eV of the edge, that vertical distance falls to about 1.12 eV.", "Holes, whose edge lies at the zone-boundary point k = (0.5, 0, 0.5): 4.06 mₑ at 10° from a, 5.91 at 17° from the normal to the ab plane and 57 at 17° from the normal to the ac plane, with a harmonic mean of 6.93. Their density-of-states mass, with all bands and valleys, is 5.93 mₑ. At the edge's own wavevector, the next band lies 0.35 eV lower. Among the states within 0.1 eV of the edge, that vertical distance falls to about 0.15 eV."], "on_the_method": {"known_error": "We have no test on crystals of molecules or on bands as narrow as its electrons' and holes', whose masses depend strongly on the functional, and whose real carriers often hop as small polarons."}}, "run_times": {"this_property": ["r²SCAN+rVV10 single point with band energies, 5 runs (62 atoms, 18 k-points): from 14 s (bands at 1 k-point) to 1.7 min (bands at 320 k-points) on 16 vCPUs (Intel Xeon), summing to 4.8 min.", "BoltzTraP2, band interpolation and Boltzmann transport (62 atoms, 7 bands, 308 irreducible k-points): 3 s on 4 vCPUs (AMD EPYC).", "Together these used 77 vCPU-minutes."]}}